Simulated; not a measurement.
{"series": "Core levels after a step on amorphous Ta₂O₅ with 4.7 OH per nm²: first a precursor of Al binds at O–H and loses Me as CH₄; and in this step the grafted group loses Me as CH₄ to another O–H", "what_changes": "the rest of the precursor", "about": "These values are gathered from the members' own records, and the series may have further members that aren't given here. A pair of members is compared in the methods that have both. The methods disagree on it if two put it in opposite orders, each by more than any stated margin, and it's otherwise too close to tell if one is within that margin. Signs are counted likewise. A percentage is null where the mean size is within the margin. Agreement between methods doesn't show that they're right.", "quantities": [{"quantity": "Al 2p3/2 binding energy from the clean face's vacuum level, in eV", "methods_and_checks": ["Plane-wave PAW DFT in VASP 6.6.1, as the difference of total energies with and without a core hole, corrected on a surface for the hole's periodic images. Each functional takes the same structure, which r²SCAN+rVV10 in our DFT code relaxed, mostly from a learned potential's proposal. Each element's binding energies are tied to one measured line, so the functionals' agreement on their size shows little, and it's their changes between members that test them. The runs have a frozen core, and on our test molecules r²SCAN's 2p shifts of Al, Si, P and S were on average 6 to 7% larger than all-electron PySCF's, by up to 0.6 eV, and some metals' were off by as large a share or more. A small shift whose initial- and final-state parts nearly cancel can be off by a larger one. A member with unlike atoms of an element gives the sort that its note names. Unless the quantity names an element, that atom can be of another element from one member to the next, as the one that binds comes first. Outside metals each face has its own zero, its vacuum level, so a change of binding energy between faces includes that of their potentials, and spectra wouldn't show it as it stands. Members can differ in their site and coverage, and their own records have the known errors."], "members": [{"member": "AlMe₂(OiPr) monomer", "note": "2p3/2 of Al in C3H7AlO, bonded to O, and to 3 O of the surface; its sort is unchecked against measurements", "r²SCAN": 79.39, "HSE06": 79.42, "PBEsol": 79.15}, {"member": "AlMe₂Cl monomer", "note": "2p3/2 of Al in AlCl, bonded to Cl, and to 3 O of the surface; its sort is unchecked against measurements", "r²SCAN": 79.26, "HSE06": 79.26, "PBEsol": 79.02}, {"member": "AlMe₃ monomer", "note": "2p3/2 of Al in CH3Al, bonded to C, and to 3 O of the surface; its sort is unchecked against measurements", "r²SCAN": 78.5, "HSE06": 78.48, "PBEsol": 78.33}], "agreement": {"margin": 0.1, "all methods": {"on_each_member's_sign": {"agree": 3, "disagree": 0}, "on_each_pair's_order": {"agree": 3, "disagree": 0}}, "HSE06 against r²SCAN": {"on_each_member's_sign": {"agree": 3, "disagree": 0}, "on_each_pair's_order": {"agree": 3, "disagree": 0}, "mean_difference": 0.00333, "mean_absolute_difference_as_percent_of_the_mean_size": 0.0, "mean_absolute_difference_in_changes_between_members_as_percent_of_their_mean_size": 5.6}, "PBEsol against r²SCAN": {"on_each_member's_sign": {"agree": 3, "disagree": 0}, "on_each_pair's_order": {"agree": 3, "disagree": 0}, "mean_difference": -0.217, "mean_absolute_difference_as_percent_of_the_mean_size": 0.3, "mean_absolute_difference_in_changes_between_members_as_percent_of_their_mean_size": 7.9}}}, {"quantity": "C 1s binding energy from the clean face's vacuum level, in eV", "methods_and_checks": ["Plane-wave PAW DFT in VASP 6.6.1, as the difference of total energies with and without a core hole, corrected on a surface for the hole's periodic images. Each functional takes the same structure, which r²SCAN+rVV10 in our DFT code relaxed, mostly from a learned potential's proposal. Each element's binding energies are tied to one measured line, so the functionals' agreement on their size shows little, and it's their changes between members that test them. The runs have a frozen core, and on our test molecules r²SCAN's 2p shifts of Al, Si, P and S were on average 6 to 7% larger than all-electron PySCF's, by up to 0.6 eV, and some metals' were off by as large a share or more. A small shift whose initial- and final-state parts nearly cancel can be off by a larger one. A member with unlike atoms of an element gives the sort that its note names. Unless the quantity names an element, that atom can be of another element from one member to the next, as the one that binds comes first. Outside metals each face has its own zero, its vacuum level, so a change of binding energy between faces includes that of their potentials, and spectra wouldn't show it as it stands. Members can differ in their site and coverage, and their own records have the known errors."], "members": [{"member": "AlMe₂(OiPr) monomer", "note": "1s of C in C3H7AlO, bonded to H, O and 2 C; its sort is unchecked against measurements", "r²SCAN": 291.15, "HSE06": 291.23, "PBEsol": 291.13}, {"member": "AlMe₃ monomer", "note": "1s of C in CH3Al, bonded to 3 H and Al; its sort is unchecked against measurements", "r²SCAN": 288.2, "HSE06": 288.26, "PBEsol": 288.27}], "agreement": {"margin": 0.1, "all methods": {"on_each_member's_sign": {"agree": 2, "disagree": 0}, "on_each_pair's_order": {"agree": 1, "disagree": 0}}, "HSE06 against r²SCAN": {"on_each_member's_sign": {"agree": 2, "disagree": 0}, "on_each_pair's_order": {"agree": 1, "disagree": 0}, "mean_difference": 0.07, "mean_absolute_difference_as_percent_of_the_mean_size": 0.0, "mean_absolute_difference_in_changes_between_members_as_percent_of_their_mean_size": 0.7}, "PBEsol against r²SCAN": {"on_each_member's_sign": {"agree": 2, "disagree": 0}, "on_each_pair's_order": {"agree": 1, "disagree": 0}, "mean_difference": 0.025, "mean_absolute_difference_as_percent_of_the_mean_size": 0.0, "mean_absolute_difference_in_changes_between_members_as_percent_of_their_mean_size": 3.1}}}, {"quantity": "shift from the substrate's own line, of a surface atom that the species has changed, in eV", "methods_and_checks": ["Plane-wave PAW DFT in VASP 6.6.1, as the difference of total energies with and without a core hole, corrected on a surface for the hole's periodic images. Each functional takes the same structure, which r²SCAN+rVV10 in our DFT code relaxed, mostly from a learned potential's proposal. Each element's binding energies are tied to one measured line, so the functionals' agreement on their size shows little, and it's their changes between members that test them. The runs have a frozen core, and on our test molecules r²SCAN's 2p shifts of Al, Si, P and S were on average 6 to 7% larger than all-electron PySCF's, by up to 0.6 eV, and some metals' were off by as large a share or more. A small shift whose initial- and final-state parts nearly cancel can be off by a larger one. A member with unlike atoms of an element gives the sort that its note names. Unless the quantity names an element, that atom can be of another element from one member to the next, as the one that binds comes first. Outside metals each face has its own zero, its vacuum level, so a change of binding energy between faces includes that of their potentials, and spectra wouldn't show it as it stands. Members can differ in their site and coverage, and their own records have the known errors."], "members": [{"member": "AlMe₂(OiPr) monomer", "note": "1s of surface O bonded to 2 Ta, and to Al of the species; its sort is unchecked against measurements", "r²SCAN": 0.34, "HSE06": 0.32, "PBEsol": 0.28}, {"member": "AlMe₂Cl monomer", "note": "1s of surface O bonded to Ta, and to Al of the species; its sort is unchecked against measurements", "r²SCAN": -0.22, "HSE06": -0.27, "PBEsol": -0.24}, {"member": "AlMe₃ monomer", "note": "1s of surface O bonded to Ta, and to Al of the species; its sort is unchecked against measurements", "r²SCAN": -0.58, "HSE06": -0.65, "PBEsol": -0.59}], "agreement": {"margin": 0.1, "all methods": {"on_each_member's_sign": {"agree": 3, "disagree": 0}, "on_each_pair's_order": {"agree": 3, "disagree": 0}}, "HSE06 against r²SCAN": {"on_each_member's_sign": {"agree": 3, "disagree": 0}, "on_each_pair's_order": {"agree": 3, "disagree": 0}, "mean_difference": -0.0467, "mean_absolute_difference_as_percent_of_the_mean_size": 12.3, "mean_absolute_difference_in_changes_between_members_as_percent_of_their_mean_size": 5.4}, "PBEsol against r²SCAN": {"on_each_member's_sign": {"agree": 3, "disagree": 0}, "on_each_pair's_order": {"agree": 3, "disagree": 0}, "mean_difference": -0.03, "mean_absolute_difference_as_percent_of_the_mean_size": 7.9, "mean_absolute_difference_in_changes_between_members_as_percent_of_their_mean_size": 5.4}}}]}